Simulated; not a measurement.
{"formula": "VTeSe4", "space_group": "C2/m", "property": "magnetocrystalline anisotropy and orbital moments", "method": {"name": "r²SCAN with spin–orbit coupling, in the projected form, by second variation, summed by tetrahedra", "program": "dft", "known_error": "On 20 ferromagnetic metals in our tests, given their measured structures and orders, it had the measured easy direction for 16 and the anisotropy constant within a factor of two for 10, but another order can reverse its sign. r²SCAN has no unique form for spins that can tilt. On 60 random magnets with small cells, in the DFT code but with smearing, older PAW data and coarser k-meshes, the spin–orbit part in its multicollinear form, which we trust less, differed from the projected form's by a median of 21%, and had the other sign for 6. In the projected form, second variation came within 10% of self-consistent runs for 56 of the 58 of those that had both."}, "notes": ["These values belong to the calculated collinear order, which may well not be the real one, and another order would have others.", "The anisotropy is for 0 K, and includes the dipolar energy. We haven't tested the orbital moments against measurements.", "An element's sites are numbered as they come in the structure.", "The remaining notes are on the crystal's structure and ground state.", "Without a U, r²SCAN+rVV10 can turn an insulating sulfide or selenide with moments into a metal, as r²SCAN did GaV₄S₈ in our tests, though most such metals had no gap in HSE06 either.", "r²SCAN+rVV10 can give a metal moments that are too large, or that the real one lacks, and can choose the wrong order."], "caution": "The crystal's structure or ground state is in some doubt; see the notes after the results.", "values": {"anisotropy_constant_MJ_per_m3": 0.46, "anisotropy_energy_meV_per_magnetic_atom": 0.42, "easy_axis": "[−0.22 0 1]", "hard_axis": "[0.65 0 1]", "direction_is_clear_of_the_k_point_error": true, "spin_magnetisation_T": 0.09, "orbital_moments_μB": {"spins along [−0.22 0 1]": {"V": -0.028, "Se1": 0.006, "Se2": 0.011}, "spins along b": {"V": -0.034, "Se1": 0.003, "Se2": 0.013}}}, "structure": {"cell": {"a": 13.504, "b": 3.667, "c": 6.671, "beta": 117.94}, "sites": [["V", "2a", 0, 0, 0], ["Te", "2d", 0, 0.5, 0.5], ["Se", "4i", 0.1305, 0, 0.8197], ["Se", "4i", 0.3788, 0, 0.7317]], "relaxed_in": "r²SCAN+rVV10", "starting_structure": "a calculated one from the Alexandria database"}, "ground_state": {"method": "r²SCAN+rVV10", "program": "dft", "energy_above_hull_meV_per_atom": 24, "magnetic_order": "ferromagnetic", "kind_of_order_is_decided_in_this_method": false}, "notes_on_the_results": {"notes": ["Spin–orbit coupling is added to the collinear state by second variation. In r²SCAN the spin moments within atomic spheres are V 1.52, Se1 −0.09, Se2 −0.16 μB.", "The easiest direction is [−0.22 0 1]. Spins along b cost 0.42 meV per magnetic atom more, and along [0.65 0 1], the hardest, 0.91. The barrier between the first two is K = 0.46 MJ/m³, to within about 0.03 from the k-points and how they are summed.", "In meV per magnetic atom, the energy along b less that along [−0.22 0 1] is made of +0.376 from spin–orbit coupling in second variation with smearing, +0.049 from removing the smearing and −0.005 from the dipolar fields between the atoms (without a sample's shape). Half the change in each element's spin–orbit energy is V −0.011, Te +0.059, Se +0.307. That splits what two elements cause together equally between them, and would add up to the first part if second order were exact.", "Orbital moments are means over a site's atoms, projected on orthogonalised (Löwdin) atomic orbitals, in second variation, and positive where parallel to the atom's spin.", "The anisotropy field 2|K|/M would be 13.1 T and the hardness 8.59, but no field, magnetic hardness or energy product is given as a value where μ₀M is under 0.2 T.", "The dipolar part is summed over the spin density of the run without spin–orbit coupling. It leaves out each atom's field on itself, taking an atom to be all the points that lie nearest to it.", "In its projected form, r²SCAN sees the spin density only along the direction that is being tested, so a tilt of the spins away from that direction has no exchange field.", "The finest k-mesh has 2,400 points. The directions' energies are summed on it by tetrahedra, which have no smearing but converge more slowly with the k-mesh. The density, the spin and orbital moments and the elements' shares have a Gaussian smearing of 0.1 eV. The PAW data and the cutoff, of 495 eV, are the defaults of the DFT code.", "The remaining notes are on the crystal's structure and ground state.", "The magnetic order is undecided, since the lowest states are too close to rank with confidence."]}, "run_times": {"this_property": ["r²SCAN single point (6 atoms, 300 k-points, spin-polarised): 24 s on 4 vCPUs (Intel Xeon).", "NumPy and SciPy, dipolar sum over the spin density: 4 s on 4 vCPUs (Intel Xeon).", "r²SCAN single point with force-theorem magnetic anisotropy, continued from the converged state (6 atoms, 300 k-points, 2,400-point k-mesh for the non-self-consistent bands, spin-polarised): 3.9 min on 4 vCPUs (Intel Xeon).", "Together these used 17 vCPU-minutes."]}}